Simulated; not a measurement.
{"series": "5 layers of MoSe₂", "what_changes": "the stacking", "about": "These values are gathered from the members' own records, and the series may have further members that aren't given here. A pair of members is compared in the methods that have both. The methods disagree on it if two put it in opposite orders, each by more than any stated margin, and it's otherwise too close to tell if one is within that margin. Signs are counted likewise. A percentage is null where the mean size is within the margin. Agreement between methods doesn't show that they're right.", "quantities": [{"quantity": "the potential's step, in mV", "methods_and_checks": ["Plane-wave PAW DFT in VASP, for free-standing layers with static nuclei, each in its method's own structure. Any values in HSE06 or the RPA are instead single points on the r²SCAN+rVV10 structures. Each layer's type of structure is assumed, and it may never have been made in that form. A stacking's letters are its planes' sites from the bottom, with capitals for the anions and a space between layers. A step is the electrostatic potential in the vacuum above less that below. r²SCAN+rVV10's steps are 10% off measured ones in bilayers and 20% in thicker stacks, for BN and dichalcogenides. It puts MoS₂'s above those of WS₂, MoSe₂ and WSe₂, where the one study of all four puts it lowest. Binding energies and gaps weren't checked against measurements. "], "members": [{"member": "AbA BcB AbA BcB AbA", "r²SCAN+rVV10": 0.0, "LDA": 0.0, "HSE06-D3(BJ)": 0.0}, {"member": "AbA BcB AbA BcB CaC", "r²SCAN+rVV10": -98.1, "LDA": -139.0, "HSE06-D3(BJ)": -94.8}, {"member": "AbA BcB AbA CaC AbA", "r²SCAN+rVV10": 1.3, "LDA": -1.9, "HSE06-D3(BJ)": 1.3}, {"member": "AbA BcB CaC AbA BcB", "r²SCAN+rVV10": -197.7, "LDA": -276.2, "HSE06-D3(BJ)": -190.9}, {"member": "AbA BcB CaC AbA CaC", "r²SCAN+rVV10": -99.3, "LDA": -137.2, "HSE06-D3(BJ)": -95.9}, {"member": "AbA BcB CaC BcB AbA", "r²SCAN+rVV10": 0.0, "LDA": 0.0, "HSE06-D3(BJ)": 0.0}, {"member": "AbA BcB CaC BcB CaC", "r²SCAN+rVV10": -98.1, "LDA": -139.1, "HSE06-D3(BJ)": -94.8}, {"member": "AbA CaC AbA BcB CaC", "r²SCAN+rVV10": -99.8, "LDA": -137.1, "HSE06-D3(BJ)": -96.4}, {"member": "AbA CaC AbA CaC AbA", "r²SCAN+rVV10": 0.0, "LDA": 0.0, "HSE06-D3(BJ)": 0.0}, {"member": "AbA CaC BcB CaC AbA", "r²SCAN+rVV10": 0.0, "LDA": 0.0, "HSE06-D3(BJ)": 0.0}], "agreement": {"margin": 2.0, "all methods": {"on_each_member's_sign": {"agree": 5, "disagree": 0, "too_close_to_tell": 5}, "on_each_pair's_order": {"agree": 29, "disagree": 0, "too_close_to_tell": 16}}, "LDA against r²SCAN+rVV10": {"on_each_member's_sign": {"agree": 5, "disagree": 0, "too_close_to_tell": 5}, "on_each_pair's_order": {"agree": 29, "disagree": 0, "too_close_to_tell": 16}, "mean_difference": -23.9, "mean_absolute_difference_as_percent_of_the_mean_size": 40.2, "mean_absolute_difference_in_changes_between_members_as_percent_of_their_mean_size": 39.8}, "HSE06-D3(BJ) against r²SCAN+rVV10": {"on_each_member's_sign": {"agree": 5, "disagree": 0, "too_close_to_tell": 5}, "on_each_pair's_order": {"agree": 29, "disagree": 0, "too_close_to_tell": 16}, "mean_difference": 2.02, "mean_absolute_difference_as_percent_of_the_mean_size": 3.4, "mean_absolute_difference_in_changes_between_members_as_percent_of_their_mean_size": 3.4}}}, {"quantity": "the binding energy per interface, in meV/Å²"}, {"quantity": "the gap, in eV", "methods_and_checks": ["Plane-wave PAW DFT in VASP, for free-standing layers with static nuclei, each in its method's own structure. Any values in HSE06 or the RPA are instead single points on the r²SCAN+rVV10 structures. Each layer's type of structure is assumed, and it may never have been made in that form. A stacking's letters are its planes' sites from the bottom, with capitals for the anions and a space between layers. A step is the electrostatic potential in the vacuum above less that below. r²SCAN+rVV10's steps are 10% off measured ones in bilayers and 20% in thicker stacks, for BN and dichalcogenides. It puts MoS₂'s above those of WS₂, MoSe₂ and WSe₂, where the one study of all four puts it lowest. Binding energies and gaps weren't checked against measurements. "], "members": [{"member": "AbA BcB AbA BcB AbA", "r²SCAN+rVV10": 1.097, "LDA": 0.822, "HSE06": 1.513}, {"member": "AbA BcB AbA BcB CaC", "r²SCAN+rVV10": 1.093, "LDA": 0.815, "HSE06": 1.509}, {"member": "AbA BcB AbA CaC AbA", "r²SCAN+rVV10": 1.082, "LDA": 0.797, "HSE06": 1.5}, {"member": "AbA BcB CaC AbA BcB", "r²SCAN+rVV10": 1.058, "LDA": 0.754, "HSE06": 1.478}, {"member": "AbA BcB CaC AbA CaC", "r²SCAN+rVV10": 1.07, "LDA": 0.777, "HSE06": 1.489}, {"member": "AbA BcB CaC BcB AbA", "r²SCAN+rVV10": 1.088, "LDA": 0.81, "HSE06": 1.504}, {"member": "AbA BcB CaC BcB CaC", "r²SCAN+rVV10": 1.091, "LDA": 0.814, "HSE06": 1.507}, {"member": "AbA CaC AbA BcB CaC", "r²SCAN+rVV10": 1.071, "LDA": 0.776, "HSE06": 1.489}, {"member": "AbA CaC AbA CaC AbA", "r²SCAN+rVV10": 1.097, "LDA": 0.823, "HSE06": 1.513}, {"member": "AbA CaC BcB CaC AbA", "r²SCAN+rVV10": 1.093, "LDA": 0.816, "HSE06": 1.51}], "agreement": {"margin": 0.01, "all methods": {"on_each_member's_sign": {"agree": 10, "disagree": 0}, "on_each_pair's_order": {"agree": 25, "disagree": 0, "too_close_to_tell": 20}}, "LDA against r²SCAN+rVV10": {"on_each_member's_sign": {"agree": 10, "disagree": 0}, "on_each_pair's_order": {"agree": 27, "disagree": 0, "too_close_to_tell": 18}, "mean_difference": -0.284, "mean_absolute_difference_as_percent_of_the_mean_size": 26.2, "mean_absolute_difference_in_changes_between_members_as_percent_of_their_mean_size": 74.9}, "HSE06 against r²SCAN+rVV10": {"on_each_member's_sign": {"agree": 10, "disagree": 0}, "on_each_pair's_order": {"agree": 25, "disagree": 0, "too_close_to_tell": 20}, "mean_difference": 0.417, "mean_absolute_difference_as_percent_of_the_mean_size": 38.5, "mean_absolute_difference_in_changes_between_members_as_percent_of_their_mean_size": 10.8}}}]}